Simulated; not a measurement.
{"formula": "Rb2TlCaCl5", "space_group": "P4/mmm", "property": "effective masses", "method": {"name": "r²SCAN+rVV10 without spin–orbit coupling or phonons, as the bare bands' conductivity masses, averaged over each edge's carriers at 300 K", "program": "The DFT code and BoltzTraP2 26.3.1", "known_error": "Without spin–orbit coupling, masses in compounds of Tl, Pb, Bi, Po or At can be far off, and in our tests on two lead chalcogenides were about four times the measured ones or more."}, "notes": ["A carrier's mass is the harmonic mean over directions.", "The distance to the next band is the least at one k-point, among the states within 0.1 eV of the edge.", "Spin–orbit coupling on its heavy atoms can change the masses markedly.", "Values are capped at 50 mₑ. A heavier mass is only rough, and the interpolation's noise can make it far too light.", "The remaining notes are on the crystal's structure and ground state.", "Without spin–orbit coupling, the gap in r²SCAN+rVV10 of a halide of Tl or Pb is typically about 10% too narrow.", "With spin–orbit coupling a gap in r²SCAN+rVV10 is usually too narrow, so it needn't be nearer the real one than the gap without."], "structure": {"cell": {"a": 5.16, "c": 11.482}, "sites": [["Rb", "2g", 0, 0, 0.2844], ["Tl", "1c", 0.5, 0.5, 0], ["Ca", "1d", 0.5, 0.5, 0.5], ["Cl", "1a", 0, 0, 0], ["Cl", "2e", 0, 0.5, 0.5], ["Cl", "2h", 0.5, 0.5, 0.2638]], "relaxed_in": "r²SCAN+rVV10", "starting_structure": "a calculated one from the Alexandria database"}, "values": {"electron_mass_mₑ": 0.7, "electron_masses_by_direction_mₑ": {"in the ab plane": 0.47, "along c": "over 50"}, "electron_density_of_states_mass_mₑ": 2.1, "effective_density_of_conduction_states_at_300_K_per_cm3": 7.7e+19, "conduction_bottom_at": "R", "distance_to_the_next_conduction_band_eV": 1.26, "hole_mass_mₑ": 1.2, "hole_masses_by_direction_mₑ": {"in the ab plane": 1.1, "along c": 1.6}, "hole_density_of_states_mass_mₑ": 1.8, "effective_density_of_valence_states_at_300_K_per_cm3": 6e+19, "valence_top_at": "R", "distance_to_the_next_valence_band_eV": 0.54}, "ground_state": {"method": "r²SCAN+rVV10", "program": "dft", "energy_above_hull_meV_per_atom": 73, "magnetic_order": "none"}, "notes_on_the_results": {"notes": ["Electrons, whose edge lies at R: 0.47 mₑ in the ab plane and 280 along c, with a harmonic mean of 0.70. Their density-of-states mass, with all bands and valleys, is 2.11 mₑ. At the edge's own wavevector, the next band lies 1.38 eV higher. Among the states within 0.1 eV of the edge, that vertical distance falls to about 1.26 eV."]}, "run_times": {"this_property": ["r²SCAN+rVV10 single point with band energies (9 atoms, 32 k-points, bands at 30 k-points): 15 s on 4 vCPUs (Intel Xeon).", "r²SCAN+rVV10 single point with band energies, 4 runs (9 atoms, 32 k-points): from 9 s (bands at 116 k-points) to 15 s (bands at 320 k-points) on 16 vCPUs (Intel Xeon), summing to 47 s.", "BoltzTraP2, band interpolation and Boltzmann transport (9 atoms, 2 bands, 316 irreducible k-points): 2 s on 4 vCPUs (AMD EPYC).", "Together these used 14 vCPU-minutes."]}}